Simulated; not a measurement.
{"formula": "LaMnCuSi2", "space_group": "I-4m2", "property": "plasma frequency and Fermi velocity", "method": {"name": "r²SCAN", "program": "The DFT code and BoltzTraP2 26.3.1", "known_error": "In our tests on 28 metals, its plasma frequencies missed the measured ones by 13% in the median and were mostly too high, most of all in the magnets Fe and FeSn, at 1.7 and 2.6 times the measured."}, "notes": ["BoltzTraP2 interpolated the bands from 210 irreducible k-points. The sums over the Fermi surface are at 300 K, without spin–orbit coupling. The plasma frequency is Drude's, unscreened. All electrons are taken to have one mean free path λ, which isn't calculated. Correlations that make electrons heavier are left out.", "These are the figures of the magnetic order that is given, and can change much with that order.", "The remaining notes are on the crystal's structure and ground state.", "r²SCAN can give a metal moments that are too large, or that the real one lacks, and can choose the wrong order."], "values": {"plasma_frequency_eV": 3.75, "rms_fermi_velocity_1e5_m_per_s": 4.82, "resistivity_times_mean_free_path_1e-16_ohm_m2": 18.8, "lowest_plasma_frequency_eV": 3.65, "highest_plasma_frequency_eV": 3.95, "resistivity_times_mean_free_path_along_best_axis_1e-16_ohm_m2": 15.4, "resistivity_times_mean_free_path_along_worst_axis_1e-16_ohm_m2": 21.1, "spin_polarisation_of_current_percent": 48}, "structure": {"cell": {"a": 4.176, "c": 10.239}, "sites": [["La", "2a", 0, 0, 0], ["Mn", "2c", 0, 0.5, 0.25], ["Cu", "2d", 0, 0.5, 0.75], ["Si", "4e", 0, 0, 0.3796]], "relaxed_in": "r²SCAN", "starting_structure": "a calculated one from the Open Quantum Materials Database"}, "ground_state": {"method": "r²SCAN", "program": "dft", "energy_above_hull_meV_per_atom": 22, "magnetic_order": "ferromagnetic"}, "notes_on_the_results": {"notes": ["The plasma frequency is 3.65 eV in the ab plane and 3.95 along c, with a root mean square of 3.75.", "The resistivity times λ is 21.1 × 10⁻¹⁶ Ω m² in the ab plane and 15.4 along c, with a harmonic mean of 18.8.", "The mean plasma frequency is 3.22 eV for the majority spin and 1.92 eV for the minority spin, which add in squares. In these sums the two spins have 0.14 and 0.27 states per eV and atom, with root-mean-square velocities of 7.04 and 3.05 × 10⁵ m/s. With one relaxation time, the current's spin polarisation is 48%, in favour of the majority spin."]}, "run_times": {"this_property": ["r²SCAN single point with band energies (5 atoms, 972 k-points, bands at 89 k-points, spin-polarised): 28 s on 4 vCPUs (AMD EPYC).", "r²SCAN single point with band energies, 2 runs (5 atoms, 972 k-points, spin-polarised): 13 s (bands at 210 k-points) and 16 s (bands at 320 k-points) on 16 vCPUs (AMD EPYC).", "BoltzTraP2, band interpolation and Boltzmann transport, 2 runs (5 atoms, 6 bands): 11 s (89 irreducible k-points) and 11 s (210 irreducible k-points) on 4 vCPUs (AMD EPYC).", "Together these used 11 vCPU-minutes."]}}